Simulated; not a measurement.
{"formula": "Sb2Te3", "space_group": "C2/m", "property": "point defect", "of": {"defect": "I on Te's site", "site": ["Te", "4i", 0.427, 0, 0.1381]}, "method": {"name": "r²SCAN+rVV10 supercell at one k-point, searched from several starting structures in PBEsol, corrected for its size, and set against HSE06's band edges", "program": "VASP 6.6.1, with our DFT code for the band edges and the permittivity, and pydefect 0.10.1 for the correction", "known_error": "Twenty donors' levels were 0.15 eV from measured ones on average, but the seven deeper than 0.1 eV were 0.4 off and the worst 1.4; formation energies were 0.5 eV off for Schottky and Frenkel pairs, nearly all in halides, and a like calculation of neutral oxygen vacancies was 0.8 eV off."}, "notes": ["I₂ is taken as no richer than at 1000 K and 1 bar, and all else is at 0 K.", "Only the nearest neighbours are listed, so longer bonds may be left out.", "The remaining notes are on the crystal's structure and ground state.", "Without spin–orbit coupling, a narrow gap in r²SCAN+rVV10 of a compound of Sb, Te, Hg or Tl can be too wide as well as too narrow.", "With spin–orbit coupling a gap in r²SCAN+rVV10 is usually too narrow, so it needn't be nearer the real one than the gap without."], "caution": "Some of these results are doubtful; see the notes after them.", "values": {"host_band_gap_eV": 0.52, "stable_charges": [1, 0], "transition_levels": [{"charges": "+1/0", "above_valence_band_eV": 0.52, "below_conduction_band_eV": 0.0, "kind": "shallow donor"}], "formation_energy_with_fermi_level_at_valence_band_top_eV": {"+1": 0.61, "0": 1.13, "-1": 1.74}, "formation_energy_with_fermi_level_in_mid_gap_eV": 0.87, "growth_for_these_energies": {"favours_the_defect": "most", "chemical_potentials_from_elements_at_0_K_eV": {"I": -1.06, "Te": 0.0}, "in_equilibrium_with": ["I₂ gas at 1000 K and 1 bar", "solid Sb₈Te₉"]}}, "structure": {"cell": {"a": 15.457, "b": 4.247, "c": 10.175, "beta": 95.4}, "sites": [["Sb", "4i", 0.0185, 0, 0.2855], ["Sb", "4i", 0.2352, 0, 0.6837], ["Te", "4i", 0.1698, 0, 0.1454], ["Te", "4i", 0.3638, 0, 0.5035], ["Te", "4i", 0.427, 0, 0.1381]], "relaxed_in": "r²SCAN+rVV10", "starting_structure": "a calculated one from the Materials Project"}, "ground_state": {"method": "r²SCAN+rVV10", "program": "our DFT code", "energy_above_hull_meV_per_atom": 35, "magnetic_order": "none"}, "notes_on_the_results": {"notes": ["Charges from +1 to −1 were calculated, in a supercell of 50 atoms whose images lie 10.2 Å apart. There, at one mean-value k-point, away from Γ, VASP relaxed ten defect structures with PBEsol, and then, with r²SCAN+rVV10, the best at each charge that the defect held. A relaxation stops, often at its first step in the second functional, once it is predicted to gain under 4 meV more in the first or 8 meV in the second, and that gain is counted. One that runs out of steps may have up to 50 meV left. The size correction (after Kumagai and Oba) uses a static permittivity of 17 to 183 by axis, from our DFT code's perturbation theory with r²SCAN. That functional gives this crystal a direct gap of only 0.43 eV, so the permittivity is a rough one, from a coarse k-mesh that avoids the points of high symmetry. Of three sites it is on the one that is lowest at a charge of +1, by 0.27 and 0.29 eV in PBEsol. Its other charges were started only there, and on another site its levels may differ.", "Aligned by the mean electrostatic potential, HSE06's valence-band top lies 0.12 eV below r²SCAN+rVV10's, and its conduction-band bottom 0.09 eV above r²SCAN+rVV10's, whose gap is 0.30 eV with the supercell's settings. These values leave out spin–orbit coupling, which narrows the ground state's gap by 0.11 eV. Unless it is said below, a deep level stays put while those edges move, so its depth changes by that edge's shift.", "The level (+1/0) is shallow: no deeper state of its electron was found by a search that began in PBEsol, and a hydrogen-like model with a calculated band mass of 0.16 free-electron masses binds it by under 0.01 eV. No negative state was found to be stable in the gap (though the crossing (+1/−1) lies only 0.04 eV inside the conduction band).", "At a charge of +1, it has 4 Sb at 3.20 to 3.81 Å and 3 Te at 3.82 to 3.89 Å, where Te had 4 Sb at 2.89 to 3.86 Å and 3 Te at 3.78 to 3.93 Å.", "At a charge of −1 it or the atoms near it can rearrange, but the best such structure that was found misses being stable by 0.09 eV where it comes nearest: it has 2 Sb at 3.22 to 3.27 Å and 4 Te at 3.69 to 3.81 Å, where Te had 2 Sb at 2.89 Å and 4 Te at 3.77 to 3.93 Å, and lies 0.3 Å off the site, and one Sb atom has moved 0.8 Å towards the defect's site.", "These energies put the crystal 5 meV per atom above its competing phases of other formulas, which is within the functional's error, so it is taken as level with them, which narrows the chemical potentials' range or fixes them.", "At a charge of −1 at least one starting structure didn't settle, or rearranged the whole cell, and is left out.", "The remaining notes are on the crystal's structure and ground state.", "The crystal lies 35 meV per atom above another structure of this formula, a measured one (COD 9007590) in space group R-3m, whose strongest bonds, judged by their lengths, form layers."]}, "run_times": {"this_property": ["Our DFT code, r²SCAN single point, 2 runs (10 atoms): 9 s (36 k-points) and 16 s (120 k-points) on 4 vCPUs (AMD EPYC).", "Our DFT code, r²SCAN single point with band energies, 4 runs (10 atoms, 81 k-points): from 7 s (bands at 68 k-points) to 13 s (bands at 132 k-points) on 16 vCPUs (AMD EPYC), summing to 39 s.", "Our DFT code, r²SCAN single point with band energies, 3 runs (10 atoms): from 7 s (60 k-points, bands at 4 k-points) to 18 s (81 k-points, bands at 30 k-points) on 4 vCPUs (AMD EPYC), summing to 38 s.", "Our DFT code, HSE06 single point with band energies (10 atoms, 60 k-points, bands at 11 k-points): 5.7 min on 16 vCPUs (AMD EPYC).", "Our DFT code, r²SCAN DFPT permittivity and Born charges with their ground state (10 atoms, 30 k-points): 2.9 min on 16 vCPUs (AMD EPYC).", "Our DFT code, r²SCAN DFPT Γ-point phonons with their ground state (10 atoms, 30 k-points): 6.9 min on 16 vCPUs (AMD EPYC).", "pydefect, finite-size charge corrections, 9 runs: 2 to 3 s each on 4 vCPUs, summing to 23 s.", "Its runs, timed or not, include those on the perfect crystal, and any on an element, but not those behind its hull of competing phases."]}}